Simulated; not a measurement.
{"step": "CH3C(CH2)CH3* → CH3C(CH2)CH2* + H*", "face": "θ-CuAl₂(001)", "about": "Part of a network of reactions for the thermal atomic layer deposition of CuAl2 on itself. The slab was cut from the crystal at rev-vdW-DF2's lattice (a = 6.044, c = 4.870 Å), and is 7.1 Å thick, with its lowest 55% of atoms held and Al outermost. In rev-vdW-DF2 it had the lowest surface energy of 29 endings of 9 low-index faces that aren't polar, each in its smallest cell, at chemical potentials midway between those of the film's equilibria with its two neighbouring solids. In rev-vdW-DF2's tests of this slab with Cl, CO and an adatom, a finer k-mesh than the energies' moved an energy of adsorption by up to 0.07 eV (5.8%), a wider cell (where the site was the same) by 0.02 eV (1.8%), and more held layers by 0.10 eV (8.0%), where the percentages are of those energies' mean size. The film is taken to be this form of the crystal, though it may grow in another, or be amorphous.", "method": "Plane-wave PAW DFT in our DFT code. rev-vdW-DF2 made the structures and vibrations, from starts that learned potentials proposed, and r²SCAN+rVV10, optB88-vdW and RPBE are single points on those structures. optB88-vdW is close kin to rev-vdW-DF2, so their agreement shows little, and RPBE has no dispersion, so it binds large fragments too weakly. A star marks what is adsorbed. Each fragment is alone in its cell on a clean face, where a film that grows is crowded and rough. Energies are electronic, with no zero-point energy unless they say so. The slab is Al64Cu24, with its lowest 48 atoms held, in a cell of 1.46 nm² by 25 Å, with a dipole correction. Its k-mesh is 3×3 for structures and 3×3 for energies, which are extrapolated from a Gaussian smearing of 0.2 eV. Each energy had a search for lower electronic states. rev-vdW-DF2's also tested for a magnet, and the other methods have spin only where it found one. Wavenumbers are with the slab held still, so by the reduced mass the stretch of a bond to one of its atoms is too low, by up to about half where that atom is much the lighter. Reactants and products are each at their lowest found, and apart, from runs that aren't among those timed here. Free molecules and solids were relaxed in rev-vdW-DF2 too, in cells and meshes of their own, and each method has one cutoff for them and the slab. Atoms count as bonded within 1.22 times the sum of their covalent radii plus 0.1 Å, and hollows of different stacking aren't told apart.", "search": "The learned potential PET-MAD began 18 scans and 40 guesses with the bonds half made, and refined the lowest, which it also tried at 24 other places. Another learned potential climbed from 32 copies of the lowest tops. DFT tried 4 of the lowest paths, and a lower one may exist. Moves between sites and conformers are taken to be faster than the step. One calculator jumped between all these structures, which is the likely cause of any warning on its trajectory's energy.", "known_errors": ["Against 15 barriers of small molecules on Ru, Rh, Ir and NiAl, derived from measurements (three are those of functionals that match molecular beams, one of them RPBE), the mean absolute error was 0.41 eV (46% of the mean size) in rev-vdW-DF2, 0.50 (55%) in r²SCAN+rVV10, 0.35 (39%) in optB88-vdW and 0.16 (18%) in RPBE. On average rev-vdW-DF2 put the 7 from the gas 0.56 eV (77%) too low, the 5 splittings on the surface 0.29 eV (31%) too low and the 3 recombinations 0.28 eV (22%) too high. In rev-vdW-DF2, 29 differences between them of over 0.2 eV (0.87 on average) were 58% off, and 86% had the right sign. So rev-vdW-DF2 missed our pass mark (0.2 eV and 25%, with differences under 50% off and 85% right in sign). RPBE met it. Trends between faces are barely tested. No measured case had a halogen, a precursor or a large ligand, or was on Mo or a silicide.", "A random 162 steps were searched again on PET-MAD alone, about three times as hard and from another seed. In rev-vdW-DF2 its top was over 0.1 eV lower (about 14% of a typical barrier) in 24, and that much higher in 11. Only 10 of the lower ones were converged saddles that lead to the products, and those were at most 0.5 eV lower.", "As a test of the program alone, VASP made r²SCAN+rVV10 single points on the same structures for 1099 steps of smaller fragments without spin. Its barriers differed from our DFT code's by a mean 0.004 eV (0.6% of their mean size), and by at most 0.03."], "outcome": "The top is a saddle that was converged on DFT's forces, with a negative curvature along its mode. DFT relaxations from its two sides gave the structures before and after it. Those could stop at 0.05 eV/Å, so either may be a shelf and no true minimum.", "top_above_the_reactants_eV": {"rev-vdW-DF2": 1.17, "r²SCAN+rVV10": 1.31, "optB88-vdW": 1.19, "RPBE": 1.02, "range": "0.29 eV, 25% of their mean size (0.14 eV without RPBE)"}, "top_above_the_free_molecule_eV": {"rev-vdW-DF2": 0.2, "r²SCAN+rVV10": 0.17, "optB88-vdW": 0.15, "RPBE": 0.9, "range": "0.75 eV, 211% of their mean size (0.05 eV without RPBE)", "signs": "agree"}, "reaction_energy_eV": {"rev-vdW-DF2": 0.16, "r²SCAN+rVV10": 0.28, "optB88-vdW": 0.07, "RPBE": 0.2, "range": "0.21 eV, 118% of their mean size (0.21 eV without RPBE)", "signs": "agree"}, "rates": {"about": "By transition-state theory, at kT/h over the highest in free energy of the top and the two sides, with no tunnelling, diffusion or count of equivalent paths. Where two fragments meet, a constant is per site, and is to be multiplied by both coverages. The adsorbate's atoms vibrate harmonically on a rigid slab, with imaginary modes and those under 50 cm⁻¹ raised to that, which understates the entropy of what is loosely bound.", "°C": [200, 300, 400], "forward": {"rev-vdW-DF2_zero_point_change_to_the_top_eV": -0.16, "rev-vdW-DF2_prefactor_over_the_top_at_300_°C_per_s": "4.0e+13", "log10_rate_constant_per_s": {"rev-vdW-DF2": [2.7, 4.7, 6.1], "r²SCAN+rVV10": [1.2, 3.4, 5.0], "optB88-vdW": [2.6, 4.6, 6.0], "RPBE": [4.3, 6.0, 7.2], "range": [3.1, 2.6, 2.2], "range_without_RPBE": [1.5, 1.3, 1.1]}}, "backward": {"rev-vdW-DF2_zero_point_change_to_the_top_eV": -0.01, "rev-vdW-DF2_prefactor_over_the_top_at_300_°C_per_s": "1.5e+14", "log10_rate_constant_per_s": {"rev-vdW-DF2": [3.4, 5.4, 6.7], "r²SCAN+rVV10": [3.2, 5.2, 6.6], "optB88-vdW": [2.4, 4.5, 6.0], "RPBE": [5.5, 7.1, 8.2], "range": [3.1, 2.6, 2.2], "range_without_RPBE": [1.0, 0.9, 0.7]}}, "from_the_gas": {"about": "Of an ideal gas that is trapped at every collision, and then either leaves or takes this step, on 15 sites a nm².", "collisions_per_site_and_s_at_10_Pa": [11000.0, 9800.0, 9000.0], "log10_chance_per_collision": {"rev-vdW-DF2": [-4.8, -4.6, -4.3], "r²SCAN+rVV10": [-4.4, -4.2, -4.1], "optB88-vdW": [-4.2, -4.1, -3.9], "RPBE": [-12.3, -10.7, -9.6], "range": [8.1, 6.6, 5.7], "range_without_RPBE": [0.6, 0.5, 0.4]}}}, "in_rev-vdW-DF2": {"apart": {"CH3C(CH2)CH3*": "C to 1 Al (×2)", "CH3C(CH2)CH2*": "C to 1 Al (×3)", "H*": "H to 1 Al"}, "along_the_path": {"before": {"eV_against_the_top_on_the_structures_mesh": -0.69, "parting_C9–H12_Å": 1.11, "bonded": "no bond to the slab"}, "top": {"eV_against_the_top_on_the_structures_mesh": 0.0, "parting_C9–H12_Å": 1.62, "bonded": "C to 1 Al; H to 1 Al"}, "after": {"eV_against_the_top_on_the_structures_mesh": -0.89, "parting_C9–H12_Å": 2.74, "bonded": "C to 1 Al (×2); H to 2 Al"}}, "at_the_top": {"bonds_to_the_slab_Å": {"C1–Al(s)": [2.13], "H12–Al(s)": [1.74]}, "own_bonds_Å": {"C1–C4": 1.45, "C4–C5": 1.5, "C4–C9": 1.38}, "bader_charge_e": -0.97, "bader_charges_e": {"C1": -0.53, "C4": 0.01, "C5": 0.01, "C9": -0.07}, "work_function_eV": {"clean": 4.06, "with_it": 3.88}, "largest_move_of_a_slab_atom_Å": 0.56, "wavenumbers_cm-1": "629i 52 71 97 112 128 279 325 388 432 506 546 697 777 849 880 934 966 990 1019 1056 1102 1296 1351 1378 1414 1420 1444 1542 2898 2952 2955 3016 3025 3027 3111", "structure_Å": "C1 0.00 0.00 2.49; H2 -0.96 0.48 2.72; H3 0.83 0.71 2.59; C4 0.21 -1.27 3.15; C5 -1.00 -2.09 3.50; H6 -1.54 -1.64 4.34; H7 -0.73 -3.12 3.77; H8 -1.71 -2.13 2.65; C9 1.48 -1.81 3.21; H10 2.35 -1.16 3.16; H11 1.64 -2.80 3.65; H12 1.61 -2.07 1.62; Al(s) -0.07 -0.20 0.38; Al(s) 1.99 -2.29 -0.07"}}, "notes": ["No barrier was sought between the gas and its adsorbed state."], "run_times": ["a search for a fragment's poses with the learned potential PET-MAD (100 atoms): 383 s on 16 vCPUs (AMD EPYC).", "a search for a step's saddles with the learned potential PET-MAD (100 atoms): 1,828 s on 16 vCPUs (Intel Xeon).", "rev-vdW-DF2 search for a saddle and its ends in our DFT code, with the learned potential PET-MAD choosing the steps, 2 runs (100 atoms): 909 to 1,075 s each on 16 vCPUs (AMD EPYC).", "rev-vdW-DF2 relaxation of a slab in our DFT code (88 atoms): 45 s on 16 vCPUs (AMD EPYC).", "rev-vdW-DF2 single point on a slab in our DFT code, with a search for lower electronic states, 3 runs (88 to 100 atoms): 29 to 1,220 s each on 16 vCPUs (AMD EPYC, Intel Xeon).", "r²SCAN+rVV10 single point on a slab in our DFT code, with a search for lower electronic states, 2 runs (88 to 100 atoms): 112 to 156 s each on 16 vCPUs (AMD EPYC).", "optB88-vdW single point on a slab in our DFT code, with a search for lower electronic states, 2 runs (88 to 100 atoms): 32 to 72 s each on 16 vCPUs (AMD EPYC, Intel Xeon).", "RPBE single point on a slab in our DFT code, with a search for lower electronic states, 2 runs (88 to 100 atoms): 34 to 39 s each on 16 vCPUs (AMD EPYC).", "searches for saddles and their ends with a learned potential, and not DFT (100 atoms): 18 s on one shared H100.", "rev-vdW-DF2 force constants of an adsorbate by finite differences in our DFT code, 2 runs (100 atoms): 730 to 771 s each on 16 vCPUs (AMD EPYC)."]}